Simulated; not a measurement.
{"property": "core-level binding energies and their shifts (XPS)", "surface": "α-cristobalite SiO₂(101) with 4.9 Si–H per nm²", "species": "O3 (ozone), after a reaction on the surface. It is split into OH (with H from the slab, bonded to the surface's Si) and HO2 (with H from the slab, bonded to the surface's Si). Within the adsorbate 1 O–O bond opened. Within the slab 2 Si–H bonds opened.", "structure_from": "r²SCAN+rVV10 in our DFT code relaxed it, after a search with a learned potential. That search was for the whole adsorbate and met this product on the way, so other products may lie lower, and the barrier to it wasn't calculated. In that functional it lies at -7.85 eV from the clean slab and the free adsorbate.", "series": ["Core levels of the products of the adsorption of oxidants on α-cristobalite SiO₂(101) with 4.9 Si–H per nm², changing the oxidant", "Core levels of the products of the adsorption of O3 on α-cristobalite SiO₂(101), changing how the surface is ended"], "slab": "The slab was cut from the bulk crystal, with two sheets of tetrahedra. Its lowest layers are held at the bulk's places, and their cut bonds are capped with H. Its top was annealed with the learned potential PET-MAD-S 1.6, and r²SCAN+rVV10 then chose among several forms. Here its cell has 59 O, 32 Si and 16 H in all, on 1.63 nm², which makes 0.61 of the added species per nm².", "definition": "A binding energy is the energy that takes one electron out of that atom's core shell, with the other electrons relaxed and the nuclei held, as in the main line of an X-ray photoelectron spectrum (XPS). It counts from the clean face's vacuum level, with the substrate's own lines held where they are on the clean face, as spectra are aligned in practice. A measured spectrum counts from the sample's Fermi level, and so lies several eV lower, so it's the distances between the lines here, the substrate's included, that compare with one. A shift is this line less the other, so that a positive one is a higher binding energy. Its initial-state part is the change in the depth of the shell's Kohn–Sham level without a hole, and its final-state part is the rest, which is negative where the hole is better screened. Satellites, multiplets and vibrations are left out.", "method": "Plane-wave PAW DFT in VASP 6.6.1, in r²SCAN, HSE06 and PBEsol, all on that one structure, with a cutoff of 450 eV, real-space projectors, Gaussian smearing of 0.05 eV, the Γ point, and the Coulomb kernel cut off across the vacuum. The PAW files are O, Si_GW and H. Each energy is the difference of two self-consistent total energies, with and without the hole (ΔSCF). The hole is spherical and has no spin, and the rest of the core is frozen. The runs have no spin. The electron leaves the slab. Our own classical correction turns the thin slab, with a hole in every cell, into a thick solid with one hole. It treats the hole as a charge in a layered dielectric (after Komsa and Pasquarello, Phys. Rev. Lett. 110, 095505, 2013), whose permittivity is the slab's own answer to a field in r²SCAN. With a hole the bands' fillings are held, with few or no empty bands, so VASP's warnings of too few bands and of their order are expected. The energy is minimised until a step gains under 3 meV, or for at most 16 steps (twice, if those still gain over 30), in PBEsol from the ground state's orbitals, and then in each other functional from the last one's. That aims at the state which grows out of the ground state, though where the hole pulls an empty level down, electrons can drift into it. Charges are Bader's, from critic2, and count the hole's own. They're only a rough guide to a shift, since a hole makes its atom's basin swell, and the border between two atoms of one element moves easily. So a species' gain of Bader electrons overstates what the hole draws from the slab, most of all where its atom is bonded to the surface. A bond here is a distance within about 0.4 Å of the sum of two covalent radii.", "scale": "The calculation gives only differences, so each functional is made to match one measured line of each element, which no shift depends on: O 1s at 539.9 eV in H2O gas (as given by Ozaki et al., 2016); Si 2p3/2 at 107.1 eV in SiH4 gas (our estimate from the 107.3 eV that Ozaki et al., 2016 give for Si 2p, which we take for the doublet's centre).", "known_errors": "Our lab check was on OH, water and small molecules on oxides, half of them on TiO₂. r²SCAN missed 14 measured shifts between two lines of one element in one sample by 0.30 eV on average, or 11% of their mean size (HSE06 by 0.31 eV and PBEsol by 0.29 eV), and by 1.1 at most, and had the right sign in 14 of the 14 of 0.2 eV or more. It missed 4 distances between lines of unlike elements by 0.34 eV on average, or 0.16% (HSE06 by 0.26 eV and PBEsol by 0.53 eV), and by 0.5 at most. That met our own marks. It had no case like this one, with such a species on this sort of substrate, so these values' errors may be larger. On the molecules by which we chose the PAW files, r²SCAN's shifts differed on average from those of all-electron PySCF, whose whole core relaxes, by 0.03 eV for O (2%; 8 molecules; 0.05 eV in the final-state part alone) and 0.18 eV for Si (7%; 6 molecules; 0.11 eV in the final-state part alone). In tests on a few insulators and semiconductors, a line moved by 0.03 eV on average and 0.16 at most with the holes twice as far apart, at the same coverage (21 holes, in PBEsol); by 0.03 eV on average and 0.10 at most with a thicker slab (9 holes, in PBEsol); by 0.01 eV on average and 0.08 at most with a finer k-mesh (15 holes, in PBEsol); by 0.03 eV on average and 0.13 at most with a cutoff of 600 eV and exact projectors (9 holes, in r²SCAN). Between our thin slabs of one compound, the distance of the substrate's own lines from each other varies by up to about 0.4 eV (0.7 in SrTiO₃). No shift of a surface species from a free molecule was checked against measurements, and such a one also has the error of the face's vacuum level. The lines are for this coverage, and include the field of the species in the other cells. In three PBEsol tests outside metals, a quarter of the coverage moved a line by 0.14 to 0.37 eV, or 14 to 27% of the species' change to the vacuum level. A line also depends on its structure: bonds 0.02 Å shorter moved one molecule's Hf 4f by 0.22 eV.", "substrate": {"about": "Its own lines are of a hole on one atom near the clean slab's middle, which is only 3 Å under its outermost atoms, moved by their initial-state shifts to the mean of that element's atoms there.", "binding_energy_eV": {"Si 2p3/2": {"r²SCAN": 108.38, "HSE06": 108.35, "PBEsol": 108.14}, "O 1s": {"r²SCAN": 537.73, "HSE06": 537.63, "PBEsol": 537.71}}, "electronic_permittivity_in_the_slab's_middle_in_r²SCAN": 2.2, "change_of_the_vacuum_level_from_the_clean_face's_in_r²SCAN_eV": 0.13}, "lines": [{"line": "O 1s", "atom": "O1", "which_is": "O in OH, bonded to H, and to Si of the surface", "atoms_like_it_with_itself": 1, "bond_lengths_ang": {"H": [0.96], "surface Si": [1.64]}, "hydrogen_bonds": ["accepted from O, 2.03 Å from the H"], "height_over_the_clean_face's_outermost_heavy_atom_ang": 1.0, "binding_energy_eV": {"r²SCAN": 538.73, "HSE06": 538.67, "PBEsol": 538.68}, "shifts": [{"from": "the substrate's own line", "eV": {"r²SCAN": 1.0, "HSE06": 1.04, "PBEsol": 0.97}, "initial-state_part_in_r²SCAN_eV": 0.42, "final-state_part_in_r²SCAN_eV": 0.58}, {"from": "free O3's O bonded to O", "eV": {"r²SCAN": -3.02, "HSE06": -3.09, "PBEsol": -3.1}, "initial-state_part_in_r²SCAN_eV": -2.4, "final-state_part_in_r²SCAN_eV": -0.62}], "in_r²SCAN": {"bader_charge_without_and_with_the_hole_e": [-1.47, -0.84], "species'_gain_of_bader_electrons_with_the_hole": 0.18, "correction_for_the_hole's_images_already_included_eV": 1.98}}, {"line": "O 1s", "atom": "O2", "which_is": "O in HO2, bonded to O, and to Si of the surface", "atoms_like_it_with_itself": 1, "bond_lengths_ang": {"O": [1.47], "surface Si": [1.65]}, "height_over_the_clean_face's_outermost_heavy_atom_ang": 1.5, "doubt": "Its energy was slow to settle, probably as electrons drifted into a level that the hole pulls down. So every functional's value may include some or all of that transfer, and a measured line may be split, or lie higher. ", "binding_energy_eV": {"r²SCAN": 538.83, "HSE06": 538.86, "PBEsol": 538.88}, "shifts": [{"from": "the substrate's own line", "eV": {"r²SCAN": 1.1, "HSE06": 1.23, "PBEsol": 1.18}, "initial-state_part_in_r²SCAN_eV": 0.99, "final-state_part_in_r²SCAN_eV": 0.11}, {"from": "free O3's O bonded to O", "eV": {"r²SCAN": -2.92, "HSE06": -2.89, "PBEsol": -2.89}, "initial-state_part_in_r²SCAN_eV": -1.83, "final-state_part_in_r²SCAN_eV": -1.09}], "in_r²SCAN": {"bader_charge_without_and_with_the_hole_e": [-0.82, -0.41], "species'_gain_of_bader_electrons_with_the_hole": 0.22, "correction_for_the_hole's_images_already_included_eV": 2.02}}, {"line": "O 1s", "atom": "O3", "which_is": "O in HO2, bonded to H and O", "atoms_like_it_with_itself": 1, "bond_lengths_ang": {"H": [0.97], "O": [1.47]}, "hydrogen_bonds": ["donated to O, 2.03 Å from the H"], "height_over_the_clean_face's_outermost_heavy_atom_ang": 1.3, "doubt": "Its energy was slow to settle, probably as electrons drifted into a level that the hole pulls down. So every functional's value may include some or all of that transfer, and a measured line may be split, or lie higher. ", "binding_energy_eV": {"r²SCAN": 539.35, "HSE06": 539.4, "PBEsol": 539.33}, "shifts": [{"from": "the substrate's own line", "eV": {"r²SCAN": 1.62, "HSE06": 1.77, "PBEsol": 1.63}, "initial-state_part_in_r²SCAN_eV": 1.37, "final-state_part_in_r²SCAN_eV": 0.25}, {"from": "free O3's O bonded to O", "eV": {"r²SCAN": -2.4, "HSE06": -2.36, "PBEsol": -2.44}, "initial-state_part_in_r²SCAN_eV": -1.45, "final-state_part_in_r²SCAN_eV": -0.95}], "in_r²SCAN": {"bader_charge_without_and_with_the_hole_e": [-0.74, -0.47], "species'_gain_of_bader_electrons_with_the_hole": 0.21, "correction_for_the_hole's_images_already_included_eV": 2.03}}, {"line": "Si 2p3/2", "atom": "Si4", "which_is": "surface Si bonded to 3 O, and to O of the species", "atoms_like_it_with_itself": 2, "bond_lengths_ang": {"O": [1.61, 1.61, 1.62], "species O": [1.65]}, "height_over_the_clean_face's_outermost_heavy_atom_ang": -0.1, "binding_energy_eV": {"r²SCAN": 108.28, "HSE06": 108.29, "PBEsol": 108.05}, "shifts": [{"from": "the substrate's own line", "eV": {"r²SCAN": -0.09, "HSE06": -0.06, "PBEsol": -0.08}, "initial-state_part_in_r²SCAN_eV": -0.16, "final-state_part_in_r²SCAN_eV": 0.07}], "in_r²SCAN": {"bader_charge_without_and_with_the_hole_e": [3.22, 3.47], "range_of_the_like_atoms'_initial-state_shifts_from_this_one_eV": [0.0, 0.17], "correction_for_the_hole's_images_already_included_eV": 1.92}}], "agreement_of_the_functionals": {"shifts_whose_sign_they_agree_on": 6, "shifts_whose_sign_they_disagree_on": 0, "other_shifts_within_0.1_eV_of_zero_in_one_or_more": 1, "their_mean_span": "0.08 eV, or 5% of the shifts' mean size"}, "clean_face's_top_atoms'_binding_energies_in_r²SCAN_eV": ["Si bonded to H and 3 O, 0.0 Å deep: 108.00", "O bonded to 2 Si, 0.0 Å deep: 537.81", "Si bonded to 4 O, 1.0 Å deep: 108.40", "Si bonded to H and 3 O, 0.5 Å deep: 108.01", "O bonded to 2 Si, 0.4 Å deep: 537.79", "O bonded to 2 Si, 1.5 Å deep: 537.73", "Si bonded to 4 O, 1.5 Å deep: 108.37"], "structure": {"about": "In Å, with z along the outward normal. The atoms with lines are numbered, and the rest of the species and the slab's nearest atoms follow.", "cell_ang": [[12.857, 0.0, 0.0], [-2.052, 12.692, 0.0], [0.0, 0.0, 19.0]], "atoms": ["O1 0.00 0.00 0.00", "O2 3.74 0.57 0.49", "O3 2.74 -0.49 0.33", "Si4 3.84 1.16 -1.05", "H -0.69 0.62 0.26", "H 1.92 -0.05 0.65", "O 4.04 0.00 -2.16", "O 5.10 2.16 -0.99", "O 2.49 1.96 -1.43", "Si -0.06 -0.58 -1.53", "O 0.83 -1.92 -1.57", "O 0.55 0.51 -2.56", "O -1.56 -0.96 -1.96", "O -2.87 1.25 -1.56", "H 3.75 -3.27 -0.08", "Si 6.11 2.89 -2.01", "Si 5.05 -1.20 -2.51", "Si 1.30 1.94 -2.52", "H -0.08 3.76 0.33", "O 5.52 2.72 -3.50", "O 6.25 -1.17 -1.43", "Si -3.03 -0.30 -2.02", "O 0.26 3.10 -2.10"]}, "run_times": ["the ground state of a slab in VASP, in PBEsol and then r²SCAN and then HSE06, with its answer to a field (107 atoms): 785 s on 16 vCPUs (AMD EPYC).", "a core hole of a slab in VASP, in PBEsol and then r²SCAN and then HSE06, 4 runs (107 atoms): 370 to 738 s each on 16 vCPUs (AMD EPYC, Intel Xeon)."]}